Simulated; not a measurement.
{"step": "CH2C(O)CHC(C)O* → CHC(O)CHC(C)O* + H*", "face": "Mo(111)", "about": "Part of a network of reactions for the thermal atomic layer deposition of Mo on itself. The slab was cut from the crystal at rev-vdW-DF2's lattice (a = 3.149 Å), and is 9.7 Å thick, with its lowest 50% of atoms held. In rev-vdW-DF2 its surface energy is 8% above that of the lowest face that was tried, (110). In rev-vdW-DF2's tests of this slab with Cl, CO and an adatom, a finer k-mesh than the energies' moved an energy of adsorption by up to 0.03 eV (1.5%), a wider cell (where the site was the same) by 0.010 eV (0.6%), and more held layers by 0.06 eV (3.7%), where the percentages are of those energies' mean size.", "method": "Plane-wave PAW DFT in our DFT code. rev-vdW-DF2 made the structures and vibrations, from starts that learned potentials proposed, and r²SCAN+rVV10, optB88-vdW and RPBE are single points on those structures. optB88-vdW is close kin to rev-vdW-DF2, so their agreement shows little, and RPBE has no dispersion, so it binds large fragments too weakly. A star marks what is adsorbed. Each fragment is alone in its cell on a clean face, where a film that grows is crowded and rough. Energies are electronic, with no zero-point energy unless they say so. The slab is Mo84, with its lowest 42 atoms held, in a cell of 1.20 nm² by 25 Å, with a dipole correction. Its k-mesh is 2×2 shifted for structures and 3×3 shifted for energies, which are extrapolated from a Gaussian smearing of 0.2 eV. Each energy had a search for lower electronic states. rev-vdW-DF2's also tested for a magnet, and the other methods have spin only where it found one. Wavenumbers are with the slab held still, so by the reduced mass the stretch of a bond to one of its atoms is too low, by up to about half where that atom is much the lighter. Reactants and products are each at their lowest found, and apart, from runs that aren't among those timed here. Atoms count as bonded within 1.22 times the sum of their covalent radii plus 0.1 Å, and hollows of different stacking aren't told apart.", "search": "The learned potential PET-MAD began 18 scans and 40 guesses with the bonds half made, and refined the lowest, which it also tried at 24 other places. Another learned potential climbed from 32 copies of the lowest tops. DFT tried 3 of the lowest paths, and a lower one may exist. Moves between sites and conformers are taken to be faster than the step. One calculator jumped between all these structures, which is the likely cause of any warning on its trajectory's energy.", "known_errors": ["Against 15 barriers of small molecules on Ru, Rh, Ir and NiAl, derived from measurements (three are those of functionals that match molecular beams, one of them RPBE), the mean absolute error was 0.41 eV (46% of the mean size) in rev-vdW-DF2, 0.50 (55%) in r²SCAN+rVV10, 0.35 (39%) in optB88-vdW and 0.16 (18%) in RPBE. On average rev-vdW-DF2 put the 7 from the gas 0.56 eV (77%) too low, the 5 splittings on the surface 0.29 eV (31%) too low and the 3 recombinations 0.28 eV (22%) too high. In rev-vdW-DF2, 29 differences between them of over 0.2 eV (0.87 on average) were 58% off, and 86% had the right sign. So rev-vdW-DF2 missed our pass mark (0.2 eV and 25%, with differences under 50% off and 85% right in sign). RPBE met it. Trends between faces are barely tested. No measured case had a halogen, a precursor or a large ligand, or was on Mo or a silicide.", "A random 162 steps were searched again on PET-MAD alone, about three times as hard and from another seed. In rev-vdW-DF2 its top was over 0.1 eV lower (about 14% of a typical barrier) in 24, and that much higher in 11. Only 10 of the lower ones were converged saddles that lead to the products, and those were at most 0.5 eV lower.", "As a test of the program alone, VASP made r²SCAN+rVV10 single points on the same structures for 1099 steps of smaller fragments without spin. Its barriers differed from our DFT code's by a mean 0.004 eV (0.6% of their mean size), and by at most 0.03."], "outcome": "The top is a saddle that was converged on DFT's forces, with a negative curvature along its mode. DFT relaxations from its two sides gave the structures before and after it. Those could stop at 0.05 eV/Å, so either may be a shelf and no true minimum.", "top_above_the_reactants_eV": {"rev-vdW-DF2": 1.17, "r²SCAN+rVV10": 1.28, "optB88-vdW": 1.17, "RPBE": 1.23, "range": "0.11 eV, 9% of their mean size (0.11 eV without RPBE)"}, "reaction_energy_eV": {"rev-vdW-DF2": 0.12, "r²SCAN+rVV10": 0.09, "optB88-vdW": 0.12, "RPBE": 0.16, "range": "0.07 eV, 57% of their mean size (0.03 eV without RPBE)", "signs": "agree"}, "rates": {"about": "By transition-state theory, at kT/h over the highest in free energy of the top and the two sides, with no tunnelling, diffusion or count of equivalent paths. Where two fragments meet, a constant is per site, and is to be multiplied by both coverages. The adsorbate's atoms vibrate harmonically on a rigid slab, with imaginary modes and those under 50 cm⁻¹ raised to that, which understates the entropy of what is loosely bound.", "°C": [200, 300, 400], "forward": {"rev-vdW-DF2_zero_point_change_to_the_top_eV": -0.19, "rev-vdW-DF2_prefactor_over_the_top_at_300_°C_per_s": "1.4e+13", "log10_rate_constant_per_s": {"rev-vdW-DF2": [2.6, 4.5, 5.9], "r²SCAN+rVV10": [1.4, 3.5, 5.0], "optB88-vdW": [2.6, 4.5, 5.9], "RPBE": [2.0, 4.0, 5.4], "range": [1.2, 1.0, 0.9], "range_without_RPBE": [1.2, 1.0, 0.9]}}, "backward": {"rev-vdW-DF2_zero_point_change_to_the_top_eV": -0.04, "rev-vdW-DF2_prefactor_over_the_top_at_300_°C_per_s": "1.1e+13", "log10_rate_constant_per_s": {"rev-vdW-DF2": [2.3, 4.2, 5.6], "r²SCAN+rVV10": [0.7, 2.9, 4.5], "optB88-vdW": [2.2, 4.2, 5.5], "RPBE": [2.1, 4.0, 5.4], "range": [1.6, 1.3, 1.1], "range_without_RPBE": [1.6, 1.3, 1.1]}}}, "in_rev-vdW-DF2": {"apart": {"CH2C(O)CHC(C)O*": "C to 4 Mo; C to 2 Mo (×3); O to 2 Mo; C to 1 Mo; O to 1 Mo", "CHC(O)CHC(C)O*": "C to 4 Mo; C to 2 Mo (×3); O to 2 Mo; C to 1 Mo; O to 1 Mo", "H*": "H to 2 Mo"}, "along_the_path": {"before": {"eV_against_the_top_on_the_structures_mesh": -1.16, "parting_C7–H8_Å": 1.11, "bonded": "C to 4 Mo; C to 2 Mo (×3); O to 2 Mo; C to 1 Mo; O to 1 Mo"}, "top": {"eV_against_the_top_on_the_structures_mesh": 0.0, "parting_C7–H8_Å": 1.85, "bonded": "C to 4 Mo; C to 2 Mo (×3); O to 2 Mo; C to 1 Mo; H to 1 Mo; O to 1 Mo"}, "after": {"eV_against_the_top_on_the_structures_mesh": -1.04, "parting_C7–H8_Å": 3.41, "bonded": "C to 4 Mo; C to 2 Mo (×3); O to 2 Mo; C to 1 Mo; H to 2 Mo; O to 1 Mo"}}, "at_the_top": {"bonds_to_the_slab_Å": {"C1–Mo(s)": [2.12, 2.16, 2.22, 2.33], "C2–Mo(s)": [2.65, 2.66], "O3–Mo(s)": [2.15, 2.22], "C4–Mo(s)": [2.29], "C6–Mo(s)": [2.54, 2.64], "C7–Mo(s)": [2.21, 2.22], "H8–Mo(s)": [1.78], "O10–Mo(s)": [1.98]}, "own_bonds_Å": {"C1–C2": 1.46, "C2–O3": 1.38, "C2–C4": 1.42, "C4–C6": 1.5, "C6–C7": 1.43, "C6–O10": 1.34}, "bader_charge_e": -2.88, "bader_charges_e": {"C1": -0.92, "C2": 0.45, "O3": -1.1, "C4": -0.2, "C6": 0.53, "C7": -0.45, "O10": -1.06}, "work_function_eV": {"clean": 4.27, "with_it": 4.5}, "d_band_centre_of_the_bonded_atoms_when_clean_eV": -0.16, "largest_move_of_a_slab_atom_Å": 0.25, "wavenumbers_cm-1": "745i 154 194 242 270 286 306 327 384 412 437 480 533 536 566 592 648 692 726 848 921 979 1060 1168 1221 1276 1347 1583 2796 3028", "structure_Å": "C1 0.00 0.00 0.44; C2 1.04 -0.67 1.22; O3 0.88 -2.03 1.33; C4 2.11 -0.01 1.89; H5 2.59 -0.50 2.74; C6 2.19 1.47 1.71; C7 3.45 2.00 1.28; H8 3.80 3.70 1.92; H9 4.30 1.34 1.58; O10 1.09 2.21 1.95; Mo(s) 0.88 -0.16 -1.52; Mo(s) -1.77 0.33 -0.67; Mo(s) 0.14 2.20 0.21; Mo(s) -0.85 -2.13 0.05; Mo(s) 3.42 -0.49 0.08; Mo(s) 1.77 -2.66 -0.60; Mo(s) 2.62 1.84 -0.76; Mo(s) 4.28 3.75 0.20"}}, "run_times": ["a search for a fragment's poses with the learned potential PET-MAD (94 atoms): 601 s on 16 vCPUs (Intel Xeon).", "a search for a step's saddles with the learned potential PET-MAD (94 atoms): 581 s on 16 vCPUs (AMD EPYC).", "rev-vdW-DF2 search for a saddle and its ends in our DFT code, with the learned potential PET-MAD choosing the steps (94 atoms): 2,151 s on 16 vCPUs (Intel Xeon).", "rev-vdW-DF2 relaxation of a slab in our DFT code (84 atoms): 71 s on 16 vCPUs (Intel Xeon).", "rev-vdW-DF2 single point on a slab in our DFT code, with a search for lower electronic states, 3 runs (84 to 94 atoms): 55 to 929 s each on 16 vCPUs (AMD EPYC, Intel Xeon).", "r²SCAN+rVV10 single point on a slab in our DFT code, with a search for lower electronic states, 2 runs (84 to 94 atoms): 183 to 485 s each on 16 vCPUs (AMD EPYC, Intel Xeon).", "optB88-vdW single point on a slab in our DFT code, with a search for lower electronic states, 2 runs (84 to 94 atoms): 81 to 118 s each on 16 vCPUs (Intel Xeon).", "RPBE single point on a slab in our DFT code, with a search for lower electronic states, 2 runs (84 to 94 atoms): 102 to 168 s each on 16 vCPUs (AMD EPYC, Intel Xeon).", "searches for saddles and their ends with a learned potential, and not DFT (94 atoms): 17 s on one shared H100.", "rev-vdW-DF2 force constants of an adsorbate by finite differences in our DFT code, 2 runs (94 atoms): 715 to 760 s each on 16 vCPUs (AMD EPYC, Intel Xeon)."]}